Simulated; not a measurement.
{"film": "Rh", "face": "Rh(111)", "precursor": "Rh(C2H4)2Cp", "co_reactants": ["CH3CH(CH3)OH"], "abbreviations": {"CpH": "cyclopentadiene, C5H6", "Cp": "cyclopentadienyl, C5H5"}, "about": "A calculated cycle of thermal atomic layer deposition (ALD), in growth on one face of the film itself, so it says nothing of nucleation on another material. Its values are calculated, and use a measurement only where they say so. The precursor and the process may never have been tried, and volatility wasn't calculated. * marks an adsorbed species, (g) a gas and (s) a solid. Formulas show which atoms are joined, and no multiple bonds.", "caveat": "In rev-vdW-DF2's tests of this slab with Cl, CO and an adatom, a finer k-mesh than the energies' moved an energy of adsorption by up to 0.01 eV (0.6%), a wider cell (where the site was the same) by 0.04 eV (2.1%), and more held layers by 0.06 eV (3.0%), where the percentages are of those energies' mean size. The clean slab has no moment in rev-vdW-DF2, but r²SCAN+rVV10 has a magnetic state that is 3 meV an atom lower, which isn't used.", "series": ["Thermal ALD on Rh(111) with CH3CH(CH3)OH, in which the metal's precursor changes", "Thermal ALD on Rh(111) from Rh(C2H4)2Cp, in which the co-reactant changes", "Thermal ALD from Rh(C2H4)2Cp and CH3CH(CH3)OH, in which the film or its face changes"], "conditions": "Rh(C2H4)2Cp at 10 Pa for 2 s, then CH3CH(CH3)OH at 100 Pa for 10 s, each followed by 5 s in vacuum.", "method": {"slab": "The slab was cut from the crystal at rev-vdW-DF2's lattice (a = 3.811 Å), and is 6.6 Å thick, with its lowest 50% of atoms held.", "dft": "Plane-wave PAW DFT in our DFT code. Each adsorbed fragment and each step was calculated alone on a slab about 11 to 14 Å wide. Learned potentials proposed poses and paths, and rev-vdW-DF2 gave the structures and the adsorbates' harmonic vibrations. r²SCAN+rVV10, optB88-vdW and RPBE are single points on those. optB88-vdW is close kin to rev-vdW-DF2, so their agreement shows little. RPBE has no dispersion, and can leave a molecule unbound on those structures, which acts as a false barrier to its landing, so its kinetics means little for bulky precursors.", "network": "The steps were listed by rule: the loss of each ligand, the scissions of small fragments, chosen transfers of H and of ligands, and the ways to volatile products. A step outside that list may be faster. A metal complex or silane that any of our cycles doses is taken only in the pose in which it lands, even where a step makes it on the face. Some have a form that is lower by 0.2 to about 2 eV, so such a step can be far too slow. A larger ligand breaks down only by the one or two routes that a rough search with the learned potential PET-MAD found easiest, and takes H in one order. That choice matters: for one Ru precursor, adding other cycles' carbon fragments cut the growth 7 to 600 times, and the precursor's own deposition thousands of times.", "rates": "Harmonic transition-state theory, on the adsorbates' own modes less a saddle's lowest, with those under 50 cm⁻¹ raised to that, and ideal gases with their full entropy. There's no tunnelling, and equivalent paths count once. Diffusion and a molecule's landing in its adsorbed state are assumed to have no barrier. An atom joins or leaves a solid, with no barrier, as a bare adatom. On a flat face a lone one usually lies well above the solid, so the last ligand may leave more easily at a real step or island. A metal atom can also do so with one of the face's O, as at a kink, and in a further run with one halogen. Either can give etching, which may or may not be real. Where DFT's layers of a compound film's own elements, or of Al or Zn, gather into islands, atoms also pass straight between those and the solids, which can speed etching as well as growth, though a step's values are a lone adatom's. Other atoms first have to leave theirs.", "simulation": "Our own mean-field rate equations, with 15 sites a nm² and nothing fitted to measurements, ran from the clean face for up to 100 cycles. Residues can go on building up for thousands, so even a growth that isn't marked as still changing may later fall, or stop. By-products never return, one with a metal, Si or B but no C or H leaves no faster than its vapour pressure in that functional allows (where it isn't also a reactant, and the calculated solids and 100 Pa of O2 can make it up; RPBE's is often many powers of ten above the others', and can give false etching), and the face keeps its structure. In a cycle, residues stay on top and block the face, and a solid that their chemical potentials favour is only noted. The precursor was also run by itself, on the steps that all its cycles on this face share, and once more with its metal's carbides, nitrides, oxides and phosphides free to grow and one atomic layer of the film within reach. Any carbon of its own can also become graphite, with no barrier, in a third such run, and in no other. In those three its own O, and its N except on a nitride, are crowded as its other fragments are. No other solid has a surface of its own, so the model can miss the growth of an oxide that ends a real window. The cycles ended sooner only where they repeated exactly, or were very slow to integrate. Any others are marked as still changing if their deposit varied by over 5% plus 0.005 atoms a nm² in the last 30, unless they swing. A swing's mean can depend on the time steps. Bare foreign adatoms that are under 1e-20 a site name no solid, unless the face also holds islands of them, or bare carbon chains.", "crowding": "A fragment's binding weakens as in DFT's layers of it, or of one with the same two or more atoms other than H, and steeply beyond the densest, which a small cell can make too sharp for a large ligand. Any other, and NH3, is raised by the layer's spreading pressure times its van der Waals footprint, and if it's volatile by at most its binding. Any attraction in DFT's layers is left out, unless single atoms gather into islands. A gas with a calculated vapour pressure counts as volatile above 1e-4 Pa, a sharp switch that can itself start or stop the growth. Only this cycle's own layers lend their curves, so another cycle on this face may crowd the same fragment differently. A molecule that may lie on top of the layer takes almost no room, so one that evaporates slowly can pile up past a layer. A metal complex's saddle is raised as its reactants are, and any other by the mean of its two sides. There are no hydrogen bonds between unlike species, so NH3 and H2O are hindered too much. In 5678 of our rev-vdW-DF2 calculations of a fragment or a saddle in a layer of another, made after this rule was chosen, the mean rise was 0.52 eV, and 0.80 eV by this rule, whose mean error was 0.50 eV (77% of the rises' mean size). 40% of those layers were of O, CO, Cl or F, and 75% on pure metals. A full layer can jam, since a step's products need their whole size in it, which can give a false lack of growth. Growth can be very sensitive to those sizes: making one residue 7% smaller cut one cycle's a hundredfold, and giving fragments that differ only in H their own sizes, in place of one, moved some onsets by over 200 K, in several functionals alike. The model also assumes that H crowds only H, that bare metal atoms crowd only each other, that a co-reactant's own O, N, halogen, Si, B, Al or Zn species crowd only each other (but for O beside a halide or oxide precursor), and that all the rest crowd each other. In DFT's layers those groups do crowd each other. The assumption stands in for a real layer's defects and for reactions on top of it, so the groups' amounts can add up to more than a real face holds. One further run has a single group. Where a layer was calculated in two cells, and its lone fragment binds more strongly in the wider one than in the narrower, that gain is left out, as is any smaller repulsion."}, "checks_against_measurements": ["This model missed our pass mark against published processes (70% of each outcome right, and temperatures within 50 K, better than guessing their median and 75% in order). So did an earlier version, whose cases guided its changes. It ran at its own doses, on flat faces, and is fitted to no case, but wasn't built blind to any. Growth counted, self-limited or not, at any temperature that the paper tried, unless one foreign solid stayed favoured. The figures are rev-vdW-DF2's. Its new cases are too few for a pass. Of 6 processes that grew the metal, it grew it in 3, but all of those are just old cases with one more dose. In 6 that grew an oxide or a nitride, it grew no metal, but nothing else either. For 7 precursors, its temperatures of decomposition were a mean 219 K from the published ones (42% of the absolute temperature; +162 K with its sign), or 120 K (23%; +40 K) if their carbon can become graphite, against 85 K for guessing their median. Many of the published ones are only upper bounds, and one is disputed. On the old cases, which are no test of the changes, it grew the metal in 19 of the 24 that did (RPBE in 4, and rev-vdW-DF2 in 2 if every adsorbate crowds every other), and wrongly in 3 of the 11 that didn't. It was off by 78 K (16%; +58 K) in 18 lowest reported temperatures of growth, against 47 K for guessing, and by 267 K (50%; +255 K) in 8 of decomposition, or 126 K (24%; +37 K) with graphite, against 86 K. Temperatures outside 50 to 650 °C count as those ends, and without graphite 9 of the 15 precursors didn't decompose below 650 °C. Most of the processes that grew the metal burn the ligands of Ru, Rh or Ir, and none confirms the model's growth from a chloride, or of a silicide or an aluminide.", "Against the tabulated enthalpies of 26 whole reactions of 12 precursors (halides, carbonyls and RuO₄), for each molecule of precursor, the mean absolute error was 1.57 eV (47% of the mean size) in rev-vdW-DF2, 1.59 (47%) in r²SCAN+rVV10, 1.94 (57%) in optB88-vdW and 1.76 (52%) in RPBE. Every one was too far uphill in every method, so the methods' spread doesn't show this error. VASP repeated three of them in all but RPBE, and was a further 0.05 to 0.36 eV uphill (2% to 13% of the error). In rev-vdW-DF2, 93 differences between them of over 0.3 eV (5.1 on average) were 15% off, and 95% had the right sign. So rev-vdW-DF2 missed our pass mark (0.5 eV and 15%). For 3 that burn two precursors' ligands, the mean absolute error was 5.53 eV (8.9% of the mean size) in rev-vdW-DF2, 4.46 (7.1%) in r²SCAN+rVV10, 5.67 (9.1%) in optB88-vdW and 4.88 (7.8%) in RPBE. So rev-vdW-DF2 missed our pass mark (the same).", "Against 15 barriers of small molecules on Ru, Rh, Ir and NiAl, derived from measurements (three are those of functionals that match molecular beams, one of them RPBE), the mean absolute error was 0.41 eV (46% of the mean size) in rev-vdW-DF2, 0.50 (55%) in r²SCAN+rVV10, 0.35 (39%) in optB88-vdW and 0.16 (18%) in RPBE. On average rev-vdW-DF2 put the 7 from the gas 0.56 eV (77%) too low, the 5 splittings on the surface 0.29 eV (31%) too low and the 3 recombinations 0.28 eV (22%) too high. In rev-vdW-DF2, 29 differences between them of over 0.2 eV (0.87 on average) were 58% off, and 86% had the right sign. So rev-vdW-DF2 missed our pass mark (0.2 eV and 25%, with differences under 50% off and 85% right in sign). RPBE met it. Trends between faces are barely tested. No measured case had a halogen, a precursor or a large ligand, or was on Mo or a silicide.", "Against 9 binding energies of H, O and small molecules on Ru, Rh and Ir, derived from measurements, the mean absolute error was 0.33 eV (29% of the mean size) in rev-vdW-DF2, 0.49 (43%) in r²SCAN+rVV10, 0.33 (29%) in optB88-vdW and 0.29 (25%) in RPBE. In rev-vdW-DF2, all of them were too strong. RPBE's error is mostly that of NH₃ and two alkanes, which it binds too weakly or not at all. In rev-vdW-DF2, 7 differences between them of over 0.2 eV (0.61 on average) were 25% off, and 100% had the right sign. So rev-vdW-DF2 missed our pass mark (0.2 eV and 25%, with differences under 50% off and 85% right in sign). Trends between faces are barely tested. No measured case had a halogen, a precursor or a large ligand, or was on Mo or a compound."], "this_network": {"fragments": 79, "steps": {"with a saddle": 108, "with an estimated top": 3}, "layers": 13}, "how_steps_are_given": "Each functional's list is the reaction energy and the barrier (electronic, in eV), and log10 of the rate constant per second at 200, 300 and 400 °C. All are for the bare face, and count from reactants that lie apart, so crowding changes them. A rate is the constant times each reactant's coverage, and a landing's is for one site at its dose's pressure. The bonds and the prefactor are rev-vdW-DF2's, and the prefactor goes with the electronic barrier at 300 °C. The lists of fastest steps rank only scissions, chosen transfers and desorption, and not additions or most other reverse steps, which may be faster.", "cycle": {"simulation": "rev-vdW-DF2's at 400 °C", "outcome": "no growth of Rh, with solid C favoured", "route": "A closed route for one unit of film, which doesn't run at any useful rate. It's pieced together from the commonest steps in any of that simulation's cycles, with a preference for taking up a co-reactant and for ordinary by-products.", "net": {"reaction": "Rh(C2H4)2Cp(g) + 5/2 CH3CH(CH3)OH(g) → Rh(s) + 5/2 CH3C(CH3)O(g) + 9/2 C2H4(g)", "electronic energy, and free energy at 200, 300 and 400 °C with each gas at 1 bar, in eV": {"rev-vdW-DF2": [2.03, -1.25, -1.86, -2.46], "r²SCAN+rVV10": [2.4, -0.89, -1.5, -2.1], "optB88-vdW": [1.79, -1.5, -2.11, -2.71], "RPBE": [1.03, -2.25, -2.86, -3.47]}, "agreement": "The functionals agree on the sign at 300 °C, where they differ by up to 1.36 eV, or 65% of its mean size.", "by_other_methods": {"about": "Enthalpy at 298 K, partly from measurement. The gases and the solid's free atoms are in each method, in Gaussians, with rev-vdW-DF2's vibrations. The atoms condense by their elements' measured enthalpies of sublimation (CRC Handbook, 2000), and a compound forms from its elements in rev-vdW-DF2. It has no spin–orbit coupling, whose lowering of a heavy atom would put deposition further downhill. No rate or simulation uses it. Against the tabulated enthalpies of 12 reductions of gaseous halides and oxides by H₂, the mean absolute error was 0.46 eV (20% of the mean size) in ωB97M-V, 0.55 (23%) in ωB97M(2) and 0.35 (15%) in CCSD(T). So ωB97M-V missed our pass mark (0.5 eV and 15%). On the 26 reactions by which the slabs' methods were checked, the mean absolute error was 0.72 eV (21% of the mean size) in ωB97M-V, 0.85 (25%) in ωB97M(2) and 0.32 (9.4%) in CCSD(T). On the 3 that burn ligands, the mean absolute error was 1.68 eV (2.7% of the mean size) in ωB97M-V, 1.68 (2.7%) in ωB97M(2) and 0.32 (2.1%) in CCSD(T) (on the 1 that gave a value). No scored case had Rh or Ir.", "enthalpy_at_25_°C_eV": {"CCSD(T)": 1.67, "ωB97M-V": 1.2, "ωB97M(2)": 1.95}}}, "doses": [{"dose": "Rh(C2H4)2Cp", "sum": "Rh(C2H4)2Cp(g) + 5/2 CCHCHC* → Rh(s) + 9/2 C2H4(g) + 5 C2*", "steps": [{"step": "Rh(C2H4)2Cp(g) → Rh(C2H4)2(Cp)*", "rev-vdW-DF2": [-1.41, 0.0, 3.7, 3.7, 3.7], "r²SCAN+rVV10": [-1.77, 0.0, 3.7, 3.7, 3.7], "optB88-vdW": [-1.38, 0.0, 3.7, 3.7, 3.7], "RPBE": [0.27, 0.27, -3.8, -3.2, -2.7]}, {"step": "Rh(C2H4)2(Cp)* → Rh(C2H4)2* + (Cp)*", "note": "Its top isn't a converged saddle, but is held where a learned potential's was.", "rev-vdW-DF2": [-1.89, 0.54, 8.0, 8.9, 9.6], "r²SCAN+rVV10": [-2.1, 0.61, 7.2, 8.3, 9.0], "optB88-vdW": [-1.87, 0.51, 8.3, 9.2, 9.8], "RPBE": [-1.26, 0.46, 8.8, 9.6, 10.2], "log10_prefactor": 13.7}, {"step": "Rh(C2H4)2* → Rh(C2H4)* + C2H4*", "rev-vdW-DF2": [-0.11, 0.09, 11.3, 11.4, 11.5], "r²SCAN+rVV10": [-0.08, 0.11, 11.2, 11.4, 11.5], "optB88-vdW": [-0.11, 0.11, 11.2, 11.3, 11.4], "RPBE": [-0.23, 0.16, 10.7, 10.9, 11.1], "bonds_at_the_saddle": "Rh–C 2.60 Å", "log10_prefactor": 12.3}, {"step": "(Cp)* → cyclo[CCHCHCHCH]* + H*", "rev-vdW-DF2": [0.69, 1.13, 2.8, 4.7, 6.0], "r²SCAN+rVV10": [0.66, 1.16, 2.6, 4.5, 5.9], "optB88-vdW": [0.74, 1.19, 2.3, 4.2, 5.6], "RPBE": [0.74, 1.19, 2.3, 4.2, 5.6], "bonds_at_the_saddle": "C–H 1.71 Å", "log10_prefactor": 14.7}, {"step": "cyclo[CCHCHCHCH]* → CHCHCHCHC*", "rev-vdW-DF2": [-0.57, 0.85, 4.3, 5.8, 6.9], "r²SCAN+rVV10": [-0.67, 0.87, 4.1, 5.6, 6.7], "optB88-vdW": [-0.51, 0.9, 3.8, 5.4, 6.5], "RPBE": [-0.5, 0.89, 3.9, 5.4, 6.6], "bonds_at_the_saddle": "C–C 1.98 Å", "log10_prefactor": 13.3}, {"step": "CHCHCHCHC* → CCHCHCHC* + H*", "rev-vdW-DF2": [-0.23, 0.39, 10.6, 11.1, 11.6], "r²SCAN+rVV10": [-0.3, 0.35, 11.0, 11.5, 11.9], "optB88-vdW": [-0.21, 0.42, 10.2, 10.8, 11.3], "RPBE": [-0.27, 0.37, 10.8, 11.3, 11.7], "bonds_at_the_saddle": "C–H 1.50 Å", "log10_prefactor": 14.5}, {"step": "CCHCHCHC* → CHCHCHC* + C*", "rev-vdW-DF2": [0.58, 1.68, -4.7, -1.6, 0.5], "r²SCAN+rVV10": [0.44, 1.68, -4.7, -1.7, 0.5], "optB88-vdW": [0.71, 1.69, -4.8, -1.8, 0.4], "RPBE": [0.76, 1.72, -5.2, -2.0, 0.2], "bonds_at_the_saddle": "C–C 2.31 Å", "log10_prefactor": 13.1}, {"step": "CHCHCHC* → CCHCHC* + H*", "rev-vdW-DF2": [-0.25, 0.33, 10.8, 11.2, 11.5], "r²SCAN+rVV10": [-0.31, 0.3, 11.0, 11.4, 11.7], "optB88-vdW": [-0.21, 0.38, 10.2, 10.7, 11.1], "RPBE": [-0.23, 0.36, 10.4, 10.9, 11.3], "bonds_at_the_saddle": "C–H 1.57 Å", "log10_prefactor": 14.1}, {"step": "CCHCHC* → CHCHC* + C*", "times": "7/2", "rev-vdW-DF2": [0.54, 1.53, -2.7, 0.0, 2.0], "r²SCAN+rVV10": [0.39, 1.54, -2.8, 0.0, 1.9], "optB88-vdW": [0.56, 1.56, -3.1, -0.3, 1.7], "RPBE": [0.59, 1.58, -3.3, -0.4, 1.6], "bonds_at_the_saddle": "C–C 2.08 Å", "log10_prefactor": 13.5}, {"step": "Rh(C2H4)* → Rh* + C2H4*", "rev-vdW-DF2": [0.35, 0.52, 6.8, 7.7, 8.4], "r²SCAN+rVV10": [0.32, 0.46, 7.4, 8.2, 8.8], "optB88-vdW": [0.35, 0.52, 6.7, 7.7, 8.3], "RPBE": [0.61, 0.83, 3.4, 4.9, 6.0], "bonds_at_the_saddle": "Rh–C 2.78 Å", "log10_prefactor": 12.3}, {"step": "CHCHC* → CHC* + CH*", "times": "7/2", "rev-vdW-DF2": [-0.07, 1.14, 2.0, 4.1, 5.5], "r²SCAN+rVV10": [-0.16, 1.19, 1.5, 3.6, 5.1], "optB88-vdW": [0.0, 1.17, 1.7, 3.8, 5.2], "RPBE": [-0.01, 1.18, 1.6, 3.7, 5.2], "bonds_at_the_saddle": "C–C 2.00 Å", "log10_prefactor": 14.1}, {"step": "CHC* → C2* + H*", "times": "7/2", "rev-vdW-DF2": [0.56, 1.32, 0.6, 2.9, 4.5], "r²SCAN+rVV10": [0.49, 1.31, 0.7, 2.9, 4.5], "optB88-vdW": [0.6, 1.36, 0.2, 2.6, 4.2], "RPBE": [0.59, 1.35, 0.3, 2.6, 4.2], "bonds_at_the_saddle": "C–H 1.63 Å", "log10_prefactor": 14.5}, {"step": "C* + H* → CH*", "times": "3/2", "rev-vdW-DF2": [-0.28, 0.74, 5.5, 6.9, 7.8], "r²SCAN+rVV10": [-0.17, 0.82, 4.7, 6.2, 7.3], "optB88-vdW": [-0.35, 0.74, 5.5, 6.9, 7.9], "RPBE": [-0.37, 0.73, 5.6, 7.0, 8.0], "bonds_at_the_saddle": "C–H 1.61 Å", "log10_prefactor": 13.4}, {"step": "2 CH* → C2H2*", "times": "5/2", "rev-vdW-DF2": [0.46, 1.14, 0.6, 2.8, 4.3], "r²SCAN+rVV10": [0.57, 1.21, -0.1, 2.1, 3.7], "optB88-vdW": [0.4, 1.13, 0.7, 2.9, 4.4], "RPBE": [0.4, 1.13, 0.8, 2.9, 4.4], "bonds_at_the_saddle": "C–C 2.31 Å", "log10_prefactor": 12.8}, {"step": "C2H2* + H* → CH2CH*", "times": "5/2", "rev-vdW-DF2": [0.42, 0.63, 6.1, 7.3, 8.2], "r²SCAN+rVV10": [0.46, 0.67, 5.7, 7.0, 7.9], "optB88-vdW": [0.37, 0.64, 6.0, 7.3, 8.1], "RPBE": [0.35, 0.62, 6.2, 7.4, 8.3], "bonds_at_the_saddle": "C–H 1.50 Å", "log10_prefactor": 12.9}, {"step": "CH2CH* + H* → C2H4*", "times": "5/2", "rev-vdW-DF2": [0.07, 0.52, 7.1, 8.2, 8.9], "r²SCAN+rVV10": [0.17, 0.62, 6.1, 7.3, 8.2], "optB88-vdW": [-0.08, 0.48, 7.6, 8.6, 9.3], "RPBE": [-0.13, 0.49, 7.5, 8.5, 9.2], "bonds_at_the_saddle": "C–H 1.61 Å", "log10_prefactor": 12.8}, {"step": "C2H4* → C2H4(g)", "times": "9/2", "rev-vdW-DF2": [1.26, 1.26, 3.3, 5.4, 6.9], "r²SCAN+rVV10": [1.49, 1.49, 0.7, 3.3, 5.1], "optB88-vdW": [1.23, 1.23, 3.6, 5.7, 7.2], "RPBE": [0.51, 0.51, 11.2, 12.0, 12.5], "log10_prefactor": 16.5}, {"step": "2 C* → C2*", "times": "3/2", "rev-vdW-DF2": [0.73, 1.74, -5.2, -2.0, 0.2], "r²SCAN+rVV10": [0.9, 1.87, -6.6, -3.1, -0.7], "optB88-vdW": [0.69, 1.71, -4.9, -1.7, 0.5], "RPBE": [0.64, 1.68, -4.6, -1.5, 0.7], "bonds_at_the_saddle": "C–C 2.29 Å", "log10_prefactor": 13.3}, {"step": "Rh* → Rh(s)", "reaction_energy_eV": {"rev-vdW-DF2": -1.55, "r²SCAN+rVV10": -1.62, "optB88-vdW": -1.47, "RPBE": -1.36}}]}, {"dose": "CH3CH(CH3)OH", "sum": "5/2 CH3CH(CH3)OH(g) + 5 C2* → 5/2 CH3C(CH3)O(g) + 5/2 CCHCHC*", "steps": [{"step": "CH3CH(CH3)OH(g) → CH3CH(CH3)OH*", "times": "5/2", "rev-vdW-DF2": [-0.83, 0.0, 5.0, 5.0, 4.9], "r²SCAN+rVV10": [-1.03, 0.0, 5.0, 5.0, 4.9], "optB88-vdW": [-0.9, 0.0, 5.0, 5.0, 4.9], "RPBE": [0.06, 0.06, 0.3, 0.6, 0.8]}, {"step": "CH3CH(CH3)OH* → CH3CH(CH3)O* + H*", "times": "5/2", "rev-vdW-DF2": [-0.29, 0.79, 6.6, 7.7, 8.5], "r²SCAN+rVV10": [-0.42, 0.83, 6.2, 7.4, 8.2], "optB88-vdW": [-0.26, 0.84, 6.2, 7.3, 8.1], "RPBE": [0.01, 0.97, 4.8, 6.2, 7.2], "bonds_at_the_saddle": "O–H 1.54 Å", "log10_prefactor": 14.7}, {"step": "CH3CH(CH3)O* → CH3C(CH3)O* + H*", "times": "5/2", "rev-vdW-DF2": [-0.1, 0.6, 7.9, 8.8, 9.4], "r²SCAN+rVV10": [-0.17, 0.58, 8.1, 8.9, 9.5], "optB88-vdW": [-0.01, 0.69, 7.0, 8.0, 8.7], "RPBE": [0.15, 0.77, 6.2, 7.3, 8.2], "bonds_at_the_saddle": "C–H 1.54 Å", "log10_prefactor": 14.1}, {"step": "CH3C(CH3)O* → CH3C(CH3)O(g)", "times": "5/2", "rev-vdW-DF2": [0.91, 0.91, 9.1, 10.7, 11.8], "r²SCAN+rVV10": [1.21, 1.21, 5.9, 8.1, 9.6], "optB88-vdW": [0.93, 0.93, 8.9, 10.6, 11.7], "RPBE": [-0.37, 0.0, 13.0, 13.1, 13.1], "log10_prefactor": 18.7}, {"step": "C2* + H* → CHC*", "times": "5/2", "rev-vdW-DF2": [-0.56, 0.76, 5.5, 6.9, 7.9], "r²SCAN+rVV10": [-0.49, 0.82, 4.8, 6.4, 7.4], "optB88-vdW": [-0.6, 0.76, 5.5, 6.9, 7.9], "RPBE": [-0.59, 0.76, 5.5, 6.9, 7.9], "bonds_at_the_saddle": "C–H 1.63 Å", "log10_prefactor": 13.6}, {"step": "C2* → 2 C*", "times": "5/2", "rev-vdW-DF2": [-0.73, 1.01, 2.3, 4.2, 5.5], "r²SCAN+rVV10": [-0.9, 0.97, 2.8, 4.5, 5.8], "optB88-vdW": [-0.69, 1.02, 2.2, 4.1, 5.4], "RPBE": [-0.64, 1.04, 2.0, 3.9, 5.2], "bonds_at_the_saddle": "C–C 2.29 Å", "log10_prefactor": 13.0}, {"step": "C* + H* → CH*", "times": "5/2", "values": "as above"}, {"step": "CHC* + CH* → CHCHC*", "times": "5/2", "rev-vdW-DF2": [0.07, 1.21, 0.1, 2.3, 3.9], "r²SCAN+rVV10": [0.16, 1.35, -1.4, 1.2, 2.9], "optB88-vdW": [0.0, 1.17, 0.5, 2.7, 4.2], "RPBE": [0.01, 1.19, 0.3, 2.5, 4.1], "bonds_at_the_saddle": "C–C 2.00 Å", "log10_prefactor": 13.0}, {"step": "CHCHC* + C* → CCHCHC*", "times": "5/2", "rev-vdW-DF2": [-0.54, 0.99, 2.3, 4.2, 5.5], "r²SCAN+rVV10": [-0.39, 1.15, 0.7, 2.8, 4.3], "optB88-vdW": [-0.56, 1.0, 2.2, 4.1, 5.4], "RPBE": [-0.59, 0.99, 2.4, 4.2, 5.5], "bonds_at_the_saddle": "C–C 2.08 Å", "log10_prefactor": 12.9}]}]}, "competing_reactions": {"fastest_steps_of_each_reactant_and_ligand": {"Rh(C2H4)2(Cp)*": [{"step": "Rh(C2H4)2(Cp)* → Rh(C2H4)2* + (Cp)*", "values": "as above"}, {"step": "Rh(C2H4)2(Cp)* → Rh(cyclo[CCHCHCHCH])(C2H4)2* + H*", "rev-vdW-DF2": [-1.73, 0.59, 7.9, 8.8, 9.4], "r²SCAN+rVV10": [-1.95, 0.61, 7.6, 8.6, 9.3], "optB88-vdW": [-1.64, 0.6, 7.7, 8.7, 9.3], "RPBE": [-0.91, 0.58, 8.0, 8.9, 9.5], "bonds_at_the_saddle": "C–H 1.56 Å", "log10_prefactor": 13.9}, {"step": "Rh(C2H4)2(Cp)* + H* → Rh(C2H4)2* + CpH*", "note": "Its top isn't a converged saddle, but is held where a learned potential's was.", "rev-vdW-DF2": [-1.26, 0.9, 3.9, 5.5, 6.7], "r²SCAN+rVV10": [-1.38, 1.0, 2.8, 4.6, 5.9], "optB88-vdW": [-1.32, 0.87, 4.2, 5.8, 6.9], "RPBE": [-0.73, 0.64, 6.6, 7.8, 8.6], "log10_prefactor": 13.5}, {"step": "Rh(C2H4)2(Cp)* → Rh(C2H4)2Cp(g)", "rev-vdW-DF2": [1.41, 1.41, 2.7, 5.2, 6.9], "r²SCAN+rVV10": [1.77, 1.77, -1.2, 2.0, 4.2], "optB88-vdW": [1.38, 1.38, 3.0, 5.5, 7.2], "RPBE": [-0.27, 0.0, 13.0, 13.1, 13.1], "log10_prefactor": 17.6}], "CH3CH(CH3)OH*": [{"step": "CH3CH(CH3)OH* → CH3CH(CH3)OH(g)", "rev-vdW-DF2": [0.83, 0.83, 8.3, 9.7, 10.6], "r²SCAN+rVV10": [1.03, 1.03, 6.1, 7.9, 9.1], "optB88-vdW": [0.9, 0.9, 7.6, 9.1, 10.1], "RPBE": [-0.06, 0.0, 13.0, 13.1, 13.1], "log10_prefactor": 17.0}, {"step": "CH3CH(CH3)OH* → CH3CH(CH3)O* + H*", "values": "as above"}, {"step": "CH3CH(CH3)OH* → CH3CH(CH2)OH* + H*", "rev-vdW-DF2": [0.0, 0.68, 6.4, 7.4, 8.1], "r²SCAN+rVV10": [-0.11, 0.63, 6.9, 7.8, 8.5], "optB88-vdW": [0.08, 0.78, 5.2, 6.4, 7.3], "RPBE": [0.27, 0.92, 3.8, 5.2, 6.3], "bonds_at_the_saddle": "C–H 1.49 Å", "log10_prefactor": 13.3}], "C2H4*": [{"step": "C2H4* → CH2CH* + H*", "rev-vdW-DF2": [-0.07, 0.45, 9.0, 9.5, 9.9], "r²SCAN+rVV10": [-0.17, 0.44, 9.0, 9.6, 10.0], "optB88-vdW": [0.08, 0.56, 7.8, 8.6, 9.1], "RPBE": [0.13, 0.62, 7.2, 8.1, 8.7], "bonds_at_the_saddle": "C–H 1.61 Å", "log10_prefactor": 13.5}, {"step": "C2H4* → C2H4(g)", "values": "as above"}, {"step": "C2H4* → 2 CH2*", "rev-vdW-DF2": [0.23, 1.23, 0.4, 2.6, 4.1], "r²SCAN+rVV10": [0.11, 1.25, 0.2, 2.4, 3.9], "optB88-vdW": [0.42, 1.32, -0.6, 1.7, 3.4], "RPBE": [0.47, 1.39, -1.3, 1.1, 2.8], "bonds_at_the_saddle": "C–C 1.97 Å", "log10_prefactor": 13.4}], "(Cp)*": [{"step": "(Cp)* → cyclo[CCHCHCHCH]* + H*", "values": "as above"}, {"step": "(Cp)* → CHCHCHCHCH*", "rev-vdW-DF2": [0.36, 1.14, 1.6, 3.6, 5.0], "r²SCAN+rVV10": [0.31, 1.17, 1.3, 3.3, 4.8], "optB88-vdW": [0.44, 1.2, 0.9, 3.0, 4.5], "RPBE": [0.47, 1.23, 0.6, 2.8, 4.3], "bonds_at_the_saddle": "C–C 1.99 Å", "log10_prefactor": 13.6}]}, "the_precursor_alone": {"about": "One dose and purge of the precursor on the clean face at 400 °C, in rev-vdW-DF2's simulation.", "gases_given_off_less_taken_up_per_nm2": {"H2(g)": 6.1, "C2H4(g)": 2.4, "Rh(C2H4)2Cp(g)": -2.3}, "left_on_each_nm2": {"CCHCHC*": 3.1, "CCHCHCHC*": 0.63, "C*": 0.25}, "one_of_its_routes": "Rh(C2H4)2Cp(g) → Rh(s) + CCHCHCHC* + 2 C2H4(g) + H2(g)", "steps": [{"step": "Rh(C2H4)2Cp(g) → Rh(C2H4)2(Cp)*", "values": "as above"}, {"step": "Rh(C2H4)2(Cp)* → Rh(cyclo[CCHCHCHCH])(C2H4)2* + H*", "values": "as above"}, {"step": "Rh(cyclo[CCHCHCHCH])(C2H4)2* → Rh(C2H4)2* + cyclo[CCHCHCHCH]*", "rev-vdW-DF2": [0.53, 0.53, 7.2, 8.2, 8.9], "r²SCAN+rVV10": [0.51, 0.61, 6.2, 7.4, 8.2], "optB88-vdW": [0.51, 0.51, 7.9, 8.8, 9.4], "RPBE": [0.4, 0.4, 8.7, 9.5, 10.0], "bonds_at_the_saddle": "Rh–C 2.85 Å", "log10_prefactor": 12.9}, {"step": "Rh(C2H4)2* → Rh(C2H4)* + C2H4*", "values": "as above"}, {"step": "cyclo[CCHCHCHCH]* → CHCHCHCHC*", "values": "as above"}, {"step": "CHCHCHCHC* → CCHCHCHC* + H*", "values": "as above"}, {"step": "Rh(C2H4)* → Rh* + C2H4*", "values": "as above"}, {"step": "C2H4* → C2H4(g)", "times": "2", "values": "as above"}, {"step": "2 H* → H2*, with no saddle by assumption", "note": "Many starts of H2* fell apart as they relaxed on the learned potential PET-MAD, so the simulation lets it split and rejoin with no saddle, beside any path that has one. DFT didn't test that.", "reaction_energy_eV": {"rev-vdW-DF2": 0.57, "r²SCAN+rVV10": 0.62, "optB88-vdW": 0.53, "RPBE": 0.53}}, {"step": "H2* → H2(g)", "rev-vdW-DF2": [0.47, 0.47, 9.4, 10.2, 10.7], "r²SCAN+rVV10": [0.65, 0.65, 7.4, 8.6, 9.3], "optB88-vdW": [0.39, 0.39, 10.3, 10.9, 11.3], "RPBE": [0.22, 0.22, 12.0, 12.3, 12.6], "log10_prefactor": 14.3}, {"step": "Rh* → Rh(s)", "values": "as above"}]}, "by_thermodynamics": {"about": "Each reactant's most favourable overall reaction by itself or with the film, whatever its rate, among the calculated solids and this network's gases, by rev-vdW-DF2's free energy at 300 °C.", "Rh(C2H4)2Cp": {"reaction": "Rh(C2H4)2Cp(g) → Rh(s) + 23/4 C(s) + 13/4 CH4(g)", "electronic energy, and free energy at 200, 300 and 400 °C with each gas at 1 bar, in eV": {"rev-vdW-DF2": [-4.73, -6.01, -6.25, -6.48], "r²SCAN+rVV10": [-4.85, -6.12, -6.36, -6.59], "optB88-vdW": [-4.82, -6.1, -6.34, -6.57], "RPBE": [-3.99, -5.27, -5.51, -5.74]}, "agreement": "The functionals agree on the sign at 300 °C, where they differ by up to 0.85 eV, or 14% of its mean size."}, "CH3CH(CH3)OH": {"reaction": "CH3CH(CH3)OH(g) → 1/2 C(s) + 1/2 CO2(g) + 2 CH4(g)", "electronic energy, and free energy at 200, 300 and 400 °C with each gas at 1 bar, in eV": {"rev-vdW-DF2": [-0.65, -1.7, -1.89, -2.07], "r²SCAN+rVV10": [-0.63, -1.68, -1.87, -2.05], "optB88-vdW": [-0.7, -1.75, -1.94, -2.12], "RPBE": [-0.94, -1.99, -2.18, -2.36]}, "agreement": "The functionals agree on the sign at 300 °C, where they differ by up to 0.31 eV, or 16% of its mean size."}}, "decomposition_in_the_gas": {"method": "Single points in Gaussian bases in our DFT code, on PBE0-D3(BJ) structures, for the single steps that a search with the learned potential OrbMol-v2 found likeliest. Saddles have transition-state theory's rates, and bonds that break without one a ceiling, from rejoining at every collision. The rates are for 10 Pa of the vapour in 100 Pa of N2, and are forward ones alone, so less is lost where the products rejoin. Surfaces, chains and routes of several steps aren't counted, and can be far faster. Against 5 measured rates of silanes' and aluminium alkyls' eliminations at high pressure, the rates were off by a mean factor of 18.1 in ωB97M-V, 19.8 in PBE0-D3(BJ) and 86.0 in r²SCAN-D4. As free-energy barriers, in ωB97M-V, 8 differences between them of over 0.2 eV (0.68 on average) were 29% off, and 100% had the right sign. So ωB97M-V missed our pass mark (tenfold, with differences under 50% off and 85% right in sign). No transition metal's rate was checked, nor the slowing at low pressure. These rates aren't in the simulation.", "Rh(C2H4)2Cp": {"fastest_at_400_°C": "Rh(C2H4)2Cp → Rh(C2H4)Cp + C2H4", "log10 of a ceiling on the calculated channels' forward rate per second at 200, 300 and 400 °C": {"ωB97M-V": [0.8, 3.8, 5.6], "PBE0-D3(BJ)": [-0.7, 2.6, 4.8], "r²SCAN-D4": [-1.7, 1.7, 4.1], "ωB97M(2)": [-1.8, 1.7, 4.1], "CCSD(T)": [-0.9, 2.4, 4.7]}}, "CH3CH(CH3)OH": {"fastest_at_400_°C": "CH3CH(CH3)OH → CH3CHCH2 + H2O", "log10 of the calculated channels' forward rate per second at 200, 300 and 400 °C": {"ωB97M-V": [-16.1, -10.9, -7.3], "PBE0-D3(BJ)": [-15.7, -10.5, -6.9], "r²SCAN-D4": [-14.0, -9.2, -5.6], "ωB97M(2)": [-16.6, -11.3, -7.6], "CCSD(T)": [-16.9, -11.6, -7.8]}}}}, "simulated_growth": {"about": "Simulated every 25 °C. Growth is the metal's atoms a nm² in the last cycle, and counts from 0.15. It's unlimited, as in chemical vapour deposition, if it's over 30 or if a dose of the precursor by itself still deposits over a quarter as much after 200 to 1,900 s of it, on the shared steps, which lack any traps or routes that this cycle's add. That deposit may then still be changing, by tenfold or more. What one reactant deposits otherwise is named at about that share, and etching is a net loss of the metal. Such rates assume an endless supply of gas. Self-limited growth needn't be saturated, since the cycle may clear the residues that stop a reactant by itself. A window is where growth is self-limited, the metal's share of the deposit is within 9 at.% of the film's, the precursor doesn't go on depositing with its residues, and no foreign solid is named. One is named only if it's favoured at the end of every dose (in unlimited growth, of the precursor's), among the elements and the incomplete set of compounds, nearly all binary, that were calculated. The face also has to hold over one atom a nm² of each of its foreign elements, even if only in whole ligands, so a solid may be favoured within a window too. Of several, the one that gains most for each of its atoms is named, though another may be more stable. All four functionals put every checked deposition from a halide, a carbonyl or RuO4 too far uphill, by about half of its enthalpy's mean size, so a lack of growth, or etching, may be false even where they agree.", "doubt": "The precursor's carbon has no sink in the model's main runs, so any that stays shuts the face, and limits the growth by assumption. A lack of deposition by the precursor alone, or a window's upper end, is therefore no sign that it's stable. In the other limit, if its carbon can also become graphite with no barrier, which may be too easy, the precursor alone first goes on depositing at 350 °C in rev-vdW-DF2. Only bare C atoms and chains become graphite, so any other fragments can jam the face, and delay that by over 100 K.", "rev-vdW-DF2": {"outcomes": {"50 to 650 °C": "no growth of Rh, with solid C favoured"}, "°C": [100, 150, 200, 250, 300, 350, 400], "Rh in a cycle": [0, 0, 0, 0, 0, 0, 0], "Rh from the precursor alone, with no sink for its carbon": [0.012, 0, 0, 0, 0, 0.0053, 0], "Rh from the precursor alone, if its residues can form solids, and its carbon graphite, with no barrier": [0.028, 0, 0, 0, 0, 0.2, 3.4], "C left in broken ligands by its first dose": [7.7, 14, 15, 16, 16, 16, 16], "at_400_°C_where_the_cycles_give_no_growth": {"left_on_each_nm2": {"CCHCHC*": 4.4}, "most_limiting_step": "None was found within a few cycles, but making CH3CH(CH3)OH* → CH3CH(CH3)O* + H* ten times faster both ways helps later. Over the last 20 of 200 more cycles the mean growth is 7.5e-06 with that haste, and 3.6e-06 without. No other step was followed so long."}}, "r²SCAN+rVV10": {"outcomes": {"50 to 650 °C": "no growth of Rh, with solid C favoured"}, "°C": [100, 150, 200, 250, 300, 350, 400], "Rh in a cycle": [0, 0, 0, 0, 0, 0, 0], "Rh from the precursor alone, with no sink for its carbon": [0, 0.01, 0, 0, 0, 0, 0], "Rh from the precursor alone, if its residues can form solids, and its carbon graphite, with no barrier": [0, 0.0099, 0.0068, 0, 0, 0.01, 3.1], "still_changing_in_the_last_cycle": "200 °C", "C left in broken ligands by its first dose": [8.4, 13, 15, 16, 16, 16, 16], "at_400_°C_where_the_cycles_give_no_growth": {"left_on_each_nm2": {"CCHCHC*": 4.4}}}, "optB88-vdW": {"outcomes": {"50 to 600 °C": "no growth of Rh, with solid C favoured", "625 to 650 °C": "self-limited growth, with solid C favoured"}, "°C": [100, 150, 200, 250, 300, 350, 400], "Rh in a cycle": [0, 0, 0, 0, 0, 0, 0], "Rh from the precursor alone, with no sink for its carbon": [0, 0, 0, 0, 0, 0.0054, 0], "Rh from the precursor alone, if its residues can form solids, and its carbon graphite, with no barrier": [0.0055, 0, 0, 0, 0, 0.11, 3.2], "C left in broken ligands by its first dose": [5.1, 13, 15, 16, 16, 16, 16], "at_400_°C_where_the_cycles_give_no_growth": {"left_on_each_nm2": {"CCHCHC*": 4.4}, "most_limiting_step": "CH3CH(CH3)OH* → CH3CH(CH3)O* + H*, in the dose and purge of CH3CH(CH3)OH. Its barrier on the bare face is 0.84 eV. Made ten times faster both ways, it raises the growth a few cycles later from 4.2e-05 to 0.0001, the most of 23 tried that pile up no residue. Over the last 20 of 200 more cycles the mean growth is 0.0001 with that haste, and 4.2e-05 without."}}, "RPBE": {"outcomes": {"50 to 575 °C": "no growth of Rh", "600 to 650 °C": "no growth of Rh, with solid C favoured"}, "°C": [100, 150, 200, 250, 300, 350, 400], "Rh in a cycle": [0, 0, 0, 0, 0, 0, 0], "Rh from the precursor alone, with no sink for its carbon": [0, 0, 0, 0, 0, 0, 0], "Rh from the precursor alone, if its residues can form solids, and its carbon graphite, with no barrier": [0, 0, 0, 0, 0, 0, 0], "C left in broken ligands by its first dose": [0, 0, 0, 0, 0, 0, 0], "at_400_°C_where_the_cycles_give_no_growth": {"left_on_each_nm2": {"C*": 0.053}, "most_limiting_step": "Rh(C2H4)2(Cp)* → Rh(C2H4)2* + (Cp)*, in the dose and purge of Rh(C2H4)2Cp. Its barrier on the bare face is 0.46 eV. Made ten times faster both ways, it raises the growth a few cycles later from 8.4e-05 to 0.0007, the most of 36 tried that pile up no residue. Over the last 20 of 200 more cycles the mean growth is 0.00056 with that haste, and 8.1e-05 without."}}, "rev-vdW-DF2, if every adsorbate crowds every other": {"50 to 650 °C": "no growth of Rh, with solid C favoured"}}, "one_simulated_cycle": {"about": "Cycle 100 of rev-vdW-DF2's simulation at 400 °C, on each nm². Only the largest amounts are given.", "doses": [{"dose": "Rh(C2H4)2Cp", "gases_given_off_less_taken_up": {}, "left_after_its_purge": {"CCHCHC*": 4.4}}, {"dose": "CH3CH(CH3)OH", "gases_given_off_less_taken_up": {}, "left_after_its_purge": {"CCHCHC*": 4.4}}]}, "simulated_window_up_to_400_°C": {"rev-vdW-DF2": "none", "r²SCAN+rVV10": "none", "optB88-vdW": "none", "RPBE": "none", "agreement": "No functional has one.", "rev-vdW-DF2, if every adsorbate crowds every other": "none"}}